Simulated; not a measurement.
{"formula": "MgZn4Te5", "space_group": "P3m1", "property": "relaxed structure and formation energy", "method": {"name": "r²SCAN+rVV10", "program": "dft", "known_error": "On compounds with a large volume per atom in our tests, it missed measured formation enthalpies by 0.06 eV per atom and volumes by 1.7% on average. Its competing phases and elements may have used any of our builds. Put on one zero, their energies agreed within 0.13 meV per atom in nine of ten, but about one magnetic run in fifty ended in another state."}, "notes": ["A learned potential took the relaxation's first steps, and DFT finished it. No distortion of lower symmetry was looked for, except any that an order of spins or orbitals brings, so the crystal may be unstable against one.", "The values with spin–orbit coupling rest on a further run, with no atom moved. All the others leave it out.", "The hull is built from a list of measured and predicted phases of these elements, in the same method. Most of those were relaxed by a learned potential and then loosely by DFT, which in a few left the potential's cell as it was.", "A label such as Mg1 counts that element's sites, in the structure's order.", "The formation energy is relative to hcp Mg, hcp Zn and trigonal Te.", "Our list of phases has no other structure of this formula, so none was compared.", "The gap in r²SCAN+rVV10 is typically 20 to 30% too narrow, by our tests.", "With spin–orbit coupling a gap in r²SCAN+rVV10 is usually too narrow, so it needn't be nearer the real one than the gap without."], "caution": "Some of these results are doubtful; see the notes after them.", "structure": {"cell": {"a": 4.33, "c": 35.871}, "sites": [["Mg", "1a", 0, 0, 0], ["Mg", "1a", 0, 0, 0.206], ["Zn", "1a", 0, 0, 0.4065], ["Zn", "1a", 0, 0, 0.6025], ["Zn", "1a", 0, 0, 0.7985], ["Zn", "1b", "1/3", "2/3", 0.1025], ["Zn", "1b", "1/3", "2/3", 0.3086], ["Zn", "1b", "1/3", "2/3", 0.5045], ["Zn", "1b", "1/3", "2/3", 0.7005], ["Zn", "1b", "1/3", "2/3", 0.8964], ["Te", "1a", 0, 0, 0.0778], ["Te", "1a", 0, 0, 0.2838], ["Te", "1a", 0, 0, 0.4801], ["Te", "1a", 0, 0, 0.6761], ["Te", "1a", 0, 0, 0.8721], ["Te", "1b", "1/3", "2/3", 0.1759], ["Te", "1b", "1/3", "2/3", 0.3821], ["Te", "1b", "1/3", "2/3", 0.5781], ["Te", "1b", "1/3", "2/3", 0.7741], ["Te", "1b", "1/3", "2/3", 0.9699]], "relaxed_in": "r²SCAN+rVV10", "before_relaxation": {"source": "a calculated one from the Alexandria database", "space_group": "P3m1", "cell": {"a": 4.4, "c": 36.353}, "sites": [["Mg", "1a", 0, 0, 0], ["Mg", "1a", 0, 0, 0.205], ["Zn", "1a", 0, 0, 0.4056], ["Zn", "1a", 0, 0, 0.6022], ["Zn", "1a", 0, 0, 0.7987], ["Zn", "1b", "1/3", "2/3", 0.1021], ["Zn", "1b", "1/3", "2/3", 0.3074], ["Zn", "1b", "1/3", "2/3", 0.5039], ["Zn", "1b", "1/3", "2/3", 0.7005], ["Zn", "1b", "1/3", "2/3", 0.8969], ["Te", "1a", 0, 0, 0.0776], ["Te", "1a", 0, 0, 0.2828], ["Te", "1a", 0, 0, 0.4795], ["Te", "1a", 0, 0, 0.676], ["Te", "1a", 0, 0, 0.8725], ["Te", "1b", "1/3", "2/3", 0.1757], ["Te", "1b", "1/3", "2/3", 0.3812], ["Te", "1b", "1/3", "2/3", 0.5777], ["Te", "1b", "1/3", "2/3", 0.7743], ["Te", "1b", "1/3", "2/3", 0.9705]]}}, "values": {"formation_energy_eV_per_atom": -0.616, "energy_above_hull_meV_per_atom": 17, "cohesive_energy_eV_per_atom": 2.72, "band_gap_eV": 1.83, "gap_is_direct": true, "least_direct_gap_eV": 1.83, "density_g_per_cm3": 5.27, "volume_Å3_per_atom": 29.13, "magnetic_order": "none", "formation_energy_with_spin_orbit_eV_per_atom": -0.606, "band_gap_with_spin_orbit_eV": 1.56, "least_direct_gap_with_spin_orbit_eV": 1.56, "dimensions_of_bonding": 3, "is_polar": true, "nearest_neighbours_Å": {"Zn–Te": 2.63, "Mg–Te": 2.72}, "neighbours": {"Mg1 and Mg2": "4 Te at 2.72 to 2.79 Å [MgTe₄ tetrahedron, angles 105 to 113°]", "Zn1, Zn2, Zn3, Zn4, Zn5, Zn6, Zn7 and Zn8": "4 Te at 2.63 to 2.65 Å [ZnTe₄ tetrahedron]", "Te1 and Te2": "3 Zn at 2.65 Å and 1 Mg at 2.79 Å", "Te3, Te4, Te5, Te7, Te8 and Te9": "4 Zn at 2.64 to 2.65 Å", "Te6 and Te10": "1 Zn at 2.63 to 2.64 Å and 3 Mg at 2.72 Å"}, "lowest_mixture_of_other_formulas": [{"formula": "ZnTe", "space_group": "F-43m", "share_of_atoms": 0.8, "formation_energy_eV_per_atom": -0.534, "structure_is_from": "the Materials Project"}, {"formula": "MgTe", "space_group": "P6_3mc", "share_of_atoms": 0.2, "formation_energy_eV_per_atom": -1.029, "structure_is_from": "the Materials Project"}], "energy_above_that_mixture_meV_per_atom": 17}, "notes_on_the_results": {"notes": ["Through its 4 Te, each Mg shares corners with 6 Mg (Mg–Te–Mg 105°) and 6 Zn. Through its 4 Te, each Zn shares corners with 0 to 6 Mg and 6 to 12 Zn (Zn–Te–Zn 109 to 110°).", "The relaxed crystal is itself among the listed phases, one from Alexandria.", "No moments survive from a start with parallel spins.", "The band gap is direct, at Γ.", "Its band edges weren't searched for again with spin–orbit coupling, so its gap with that may be too wide."]}, "run_times": {"relaxation_and_ground_state": ["The learned potential PET-MAD, first guess at the structure, which DFT may not use (20 atoms): 12 s on 4 vCPUs (Intel Xeon).", "r²SCAN+rVV10 single point, 2 runs (20 atoms): 20 s (25 k-points) and 38 s (27 k-points, spin-polarised) on 4 vCPUs (AMD EPYC).", "r²SCAN+rVV10 single point (20 atoms, 144 k-points): 21 s on 16 vCPUs (AMD EPYC).", "r²SCAN+rVV10 relaxation (20 atoms, 27 k-points, 5 steps): 18 s on 16 vCPUs (AMD EPYC).", "r²SCAN+rVV10 single point with band energies (20 atoms, 27 k-points, bands at 26 k-points): 15 s on 16 vCPUs (AMD EPYC).", "r²SCAN+rVV10 single point with band energies (20 atoms, 27 k-points, bands at 6 k-points): 28 s on 4 vCPUs (AMD EPYC).", "r²SCAN+rVV10+SOC single point with band energies (20 atoms, 25 k-points, bands at 9 k-points): 33 s on 16 vCPUs (AMD EPYC).", "Together these used 30 vCPU-minutes."]}}